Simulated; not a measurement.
{"formula": "CrIrO4", "space_group": "P2/c", "property": "relaxed structure and formation energy", "method": {"name": "r²SCAN+U (U = 1 eV on Cr)", "program": "Our DFT code, and our DFT code for spin–orbit coupling, in r²SCAN's locally collinear form", "known_error": "On oxides and halides with a U in our tests, it missed measured formation enthalpies by 0.03 eV per atom and volumes by 1% on average. Its competing phases and elements may have used any of our builds. Put on one zero, their energies agreed within 0.13 meV per atom in nine of ten, but about one magnetic run in fifty ended in another state."}, "notes": ["A learned potential took the relaxation's first steps, and DFT finished it. No distortion of lower symmetry was looked for, except any that an order of spins or orbitals brings, so the crystal may be unstable against one.", "The values with spin–orbit coupling rest on a further run, with no atom moved and the spins started along c. All the others leave it out. In our tests on six compounds, our DFT code and VASP differed by 0.01 eV per atom on average in the coupling's effect on the formation energy.", "The hull is built from a list of measured and predicted phases of these elements, in the same method. Most of those were relaxed by a learned potential and then loosely by DFT, which in a few left the potential's cell as it was.", "The energies of the metals with a U, and of O₂, F₂ and Cl₂, each have a shift that is fitted to measured formation enthalpies.", "The states at the Fermi level are averaged over about 0.1 eV.", "A label such as O1 counts that element's sites, in the structure's order.", "The formation energy is relative to Cr's fitted energy, fcc Ir and O₂'s fitted energy.", "The magnetic orders were compared without spin–orbit coupling, which is strong on Ir, and can change which is lowest.", "r²SCAN+U can choose the wrong magnetic order, or give one to a crystal that really has none."], "caution": "Some of these results are doubtful; see the notes after them.", "values": {"formation_energy_eV_per_atom": -1.528, "energy_above_hull_meV_per_atom": 63, "band_gap_eV": 0.0, "states_at_fermi_level_per_eV_per_atom": 0.33, "unenhanced_sommerfeld_coefficient_mJ_per_K2_per_mol_of_atoms": 0.78, "density_g_per_cm3": 8.45, "volume_Å3_per_atom": 10.1, "magnetic_order": "ferrimagnetic", "kind_of_order_is_decided_in_this_method": true, "net_moment_μB_per_formula_unit": 1.03, "formation_energy_with_spin_orbit_eV_per_atom": -1.545, "band_gap_with_spin_orbit_eV": 0.0, "states_at_fermi_level_with_spin_orbit_per_eV_per_atom": 0.4, "dimensions_of_bonding": 3, "is_polar": false, "nearest_neighbours_Å": {"Cr–O": 1.93, "Ir–O": 1.95}, "neighbours": {"Cr": "6 O (2 at 1.93, 2 at 1.95 and 2 at 1.96 Å) [CrO₆ octahedron, angles 80 to 97°]", "Ir": "6 O (2 at 1.95 and 4 at 1.98 Å) [IrO₆ octahedron, angles 81 to 97°]", "O1": "2 Cr at 1.93 and 1.95 Å and 1 Ir at 1.95 Å", "O2": "1 Cr at 1.96 Å and 2 Ir at 1.98 Å"}, "shortest_distances_of_other_pairs_Å": {"Cr–Cr": 2.96, "Ir–Ir": 3.01, "Cr–Ir": 3.48}, "lowest_mixture_of_other_formulas": [{"formula": "CrIr2O6", "space_group": "P4_2/mnm", "share_of_atoms": 0.75, "formation_energy_eV_per_atom": -1.424, "structure_is_from": "our own calculations"}, {"formula": "CrO2", "space_group": "P4_2/mnm", "share_of_atoms": 0.25, "formation_energy_eV_per_atom": -2.077, "structure_is_from": "the Materials Project"}], "energy_above_that_mixture_meV_per_atom": 59}, "structure": {"cell": {"a": 4.32, "b": 5.537, "c": 5.065, "beta": 90.78}, "sites": [["Cr", "2e", 0, 0.1392, 0.25], ["Ir", "2f", 0.5, 0.6472, 0.25], ["O", "4g", 0.2328, 0.1138, 0.581], ["O", "4g", 0.2626, 0.382, 0.0807]], "relaxed_in": "r²SCAN+U (U = 1 eV on Cr)", "before_relaxation": {"source": "a calculated one from the Open Quantum Materials Database", "space_group": "P-1", "cell": {"a": 4.363, "b": 5.091, "c": 5.576, "alpha": 89.38, "beta": 89.5, "gamma": 88.47}, "sites": [["Cr", "2i", 0, 0.2493, 0.1403], ["Ir", "2i", 0.4991, 0.7493, 0.3534], ["O", "2i", 0.2345, 0.9155, 0.1149], ["O", "2i", 0.2387, 0.4184, 0.8867], ["O", "2i", 0.2591, 0.4221, 0.3851], ["O", "2i", 0.2639, 0.9245, 0.616]]}}, "notes_on_the_results": {"notes": ["The crystal's relaxation began in space group P-1 with 12 atoms in the primitive cell, and ended within 0.03 Å of the higher symmetry of space group P2/c.", "Through its 6 O, Cr shares edges with 2 Cr, and corners with 8 Ir. Through its 6 O, Ir shares edges with 2 Ir, and corners with 8 Cr.", "The crystal lies 63 meV per atom above another structure of this formula, one from the Materials Project in space group Cmmm. That structure has a formation energy of −1.591 eV per atom and 10.2 Å³ per atom, and is listed with 6 atoms in its primitive cell. On its own mesh of k-points, that structure's gap is zero in r²SCAN+U (a full calculation may find another magnetic order, and a gap that differs by about 1 eV).", "Occupations of the d shells' natural orbitals, out of 1 for each spin, with U = 1 eV on Cr: Cr, majority 0.94, 0.93, 0.86, 0.36, 0.34 and minority 0.26 × 2, 0.12, 0.10, 0.09.", "The electrons with a U may settle in several states, and this is the lowest that a search found in this cell.", "The crystal comes out as a metal with its U, which suits insulators: a U favours moments, and an order of charges or orbitals that would open a gap can be missed.", "That build's U acts on slightly different orbitals, and its runs started from the ground state's moments, but not from its filling of the orbitals. The spins' common axis was held where it started, and another may be lower in energy. Of the runs with and without the coupling, our DFT code warned, as it usually does for a metal with a U, that a state with another order of spins, orbitals or charges may be lower and have a gap.", "With spin–orbit coupling, Ir's spin density can point many ways within each atom, and r²SCAN has no unique form for that. The run with it takes the locally collinear form, which follows the spin's direction at each point. The gap and Ir's spin can depend strongly on that choice, and on the code. The projected form, which is our DFT code's default and takes only the spin along one axis, tends to give narrower gaps, and the multicollinear form wider ones. None is known to be the most accurate. We haven't tested this form's energies or densities of states against another code."]}, "run_times": {"relaxation_and_ground_state": ["The learned potential PET-OMat, first guess at the structure, which DFT may not use (12 atoms): 9 s on 4 vCPUs (Intel Xeon).", "Our DFT code, r²SCAN+U single point (12 atoms, 72 k-points, spin-polarised): 1.7 min on 4 vCPUs (Intel Xeon).", "Our DFT code, r²SCAN+U single point, 3 runs (24 atoms, 80 k-points, spin-polarised, light settings): 34 to 72 s each on 16 vCPUs (Intel Xeon), summing to 2.4 min.", "Our DFT code, r²SCAN+U search for the lowest filling of the orbitals, 2 runs (12 atoms, 24 k-points, spin-polarised, light settings): 11 to 19 s each on 4 vCPUs (Intel Xeon).", "Our DFT code, r²SCAN+U single point, 19 runs (12 atoms): from 12 s (48 k-points, spin-polarised, light settings) to 76 s (144 k-points, spin-polarised, light settings) on 4 vCPUs (Intel Xeon), summing to 9.0 min.", "Our DFT code, r²SCAN+U single point, 19 runs (spin-polarised): from 10 s (24 atoms, 80 k-points, light settings) to 65 s (24 atoms, 360 k-points) on 16 vCPUs (Intel Xeon), summing to 6.9 min.", "Our DFT code, r²SCAN+U relaxation, 2 runs (spin-polarised, 8 steps): 56 s (12 atoms, 300 k-points) and 2.2 min (24 atoms, 180 k-points) on 16 vCPUs (Intel Xeon).", "Our DFT code, r²SCAN+U single point with band energies, 3 runs (12 atoms, 720 k-points, spin-polarised): from 24 s (bands at 41 k-points) to 40 s (bands at 20 k-points) on 16 vCPUs (Intel Xeon), summing to 97 s.", "Our DFT code, r²SCAN+U single point (12 atoms, 160 k-points, with the density of states on a finer mesh, spin-polarised): 3.1 min on 4 vCPUs (Intel Xeon).", "Our DFT code, r²SCAN+U+SOC single point (12 atoms, 160 k-points, with the density of states on a finer mesh): 29 min on 4 vCPUs (Intel Xeon).", "Together these used 6.7 vCPU-hours."]}}